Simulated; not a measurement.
{"material": "amorphous Fe₆₉Co₁₆Sc₁₅", "nominal_atomic_percent": {"Co": 16.0, "Fe": 69.0, "Sc": 15.0}, "how_its_cells_were_made": "The learned potential PET-OMat-S 1.0 cooled 4 melts of about 100 atoms (starting temperature 1600 to 1800 K) at 12 to 14 K/ps, with its pressure corrected to DFT's, to 45% of their starting temperature, and then to 300 K in a few ps. VASP, in r²SCAN at one k-point, with collinear spin from a ferromagnetic start, then relaxed each glass's atoms and volume at 0 K. So fast a quench leaves more disorder than a real glass has, and the composition may really crystallise or unmix.", "cell": "Number 3 of 4. One cell's values scatter about the glass's.", "atoms_in_the_cell": {"Co": 15, "Fe": 67, "Sc": 15}, "structure": {"method": "A learned potential's quench, relaxed in r²SCAN by VASP.", "cubic_cell_side_angstrom": 10.941, "positions_angstrom": {"Co": [[9.79, 0.37, 9.35], [3.32, 9.21, 0.02], [0.62, 7.61, 8.09], [7.43, 9.01, 7.79], [0.5, 4.4, 3.58], [5.53, 9.21, 9.5], [3.23, 3.11, 0.62], [2.55, 9.32, 7.15], [4.26, 2.03, 7.96], [2.21, 5.05, 1.76], [2.13, 10.92, 5.27], [2.97, 7.1, 6.64], [9.22, 6.75, 9.08], [7.84, 3.12, 6.18], [3.97, 3.95, 9.34]], "Fe": [[0.13, 2.32, 9.48], [9.3, 7.12, 6.44], [6.48, 7.28, 1.6], [4.17, 10.88, 6.51], [7.63, 0.75, 1.25], [8.46, 3.6, 3.95], [2.6, 1.83, 9.74], [3.02, 7.95, 9.03], [6.29, 10.21, 5.76], [7.38, 5.34, 2.7], [6.12, 4.25, 7.56], [5.0, 8.55, 7.39], [2.3, 5.64, 8.31], [8.8, 6.6, 0.85], [10.21, 8.17, 1.82], [9.96, 4.51, 5.64], [3.3, 2.2, 5.71], [7.33, 7.89, 10.19], [9.83, 4.56, 10.16], [9.72, 5.96, 3.67], [5.98, 0.14, 8.15], [10.45, 8.32, 4.22], [4.89, 2.01, 2.06], [9.35, 1.55, 5.36], [1.47, 4.27, 10.12], [10.9, 10.77, 4.62], [0.89, 1.18, 0.51], [0.79, 2.09, 5.37], [3.18, 0.52, 0.79], [2.02, 0.82, 7.51], [9.21, 2.26, 0.18], [9.17, 4.2, 1.65], [0.49, 3.35, 1.06], [7.69, 10.51, 9.96], [0.68, 6.56, 5.61], [8.14, 7.66, 3.54], [8.15, 0.37, 7.13], [2.03, 8.56, 4.58], [4.72, 6.14, 8.56], [6.38, 9.19, 3.48], [10.31, 2.87, 7.31], [5.22, 6.2, 6.13], [4.98, 7.35, 10.72], [7.99, 9.14, 1.31], [5.73, 6.66, 3.82], [9.65, 9.2, 8.05], [3.25, 5.8, 10.7], [0.02, 5.61, 1.48], [3.73, 10.63, 9.06], [5.93, 1.75, 6.36], [9.84, 10.73, 0.78], [1.45, 4.31, 5.89], [0.37, 9.09, 6.35], [4.44, 8.42, 4.99], [10.94, 5.27, 7.97], [7.0, 6.69, 7.86], [9.16, 10.14, 3.1], [10.64, 0.37, 7.13], [7.57, 5.56, 5.42], [1.11, 7.0, 3.01], [3.81, 4.34, 6.75], [6.89, 7.92, 5.67], [1.9, 3.18, 7.87], [8.8, 9.63, 5.55], [7.12, 3.02, 1.87], [9.64, 8.71, 10.41], [8.56, 4.86, 7.77]], "Sc": [[7.17, 1.0, 3.91], [3.09, 5.71, 4.33], [7.99, 2.37, 8.76], [10.11, 1.81, 2.76], [7.0, 5.08, 10.35], [1.22, 9.98, 2.22], [5.46, 1.86, 10.42], [5.52, 10.07, 0.99], [1.08, 10.1, 9.61], [4.87, 4.87, 1.67], [0.84, 7.03, 10.55], [3.66, 7.78, 2.19], [4.17, 10.92, 3.74], [5.61, 3.75, 4.52], [2.31, 2.45, 3.05]]}}, "density": {"method": "The volume that VASP's r²SCAN gave after the learned potential's quench.", "known_error": "Against 31 measured amorphous metals it was 3% high on average, and its root-mean-square error in a change was 9%.", "g_per_cm3": 6.72}}